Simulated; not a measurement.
{"step": "Al(CH3CH(CH2)CH3)3Br* → Al(CH3CH(CH2)CH3)3* + Br*", "abbreviations": {"CH3CH(CH2)CH3": "isobutyl, C4H9"}, "face": "Al₃Ti(110)", "about": "Part of a network of reactions for the thermal atomic layer deposition of Al3Ti on itself. The slab was cut from the crystal at rev-vdW-DF2's lattice (a = 3.833, c = 8.610 Å), and is 8.1 Å thick, with its lowest 57% of atoms held and Al outermost. In rev-vdW-DF2 it had the lowest surface energy of 23 endings of 9 low-index faces that aren't polar, each in its smallest cell, at chemical potentials midway between those of the film's equilibria with its two neighbouring solids. In rev-vdW-DF2's tests of this slab with Cl, CO and an adatom, a finer k-mesh than the energies' moved an energy of adsorption by up to 0.03 eV (1.9%), a wider cell (where the site was the same) by 0.007 eV (0.5%), and more held layers by 0.07 eV (4.5%), where the percentages are of those energies' mean size.", "method": "Plane-wave PAW DFT in our DFT code. rev-vdW-DF2 made the structures and vibrations, from starts that learned potentials proposed, and r²SCAN+rVV10, optB88-vdW and RPBE are single points on those structures. optB88-vdW is close kin to rev-vdW-DF2, so their agreement shows little, and RPBE has no dispersion, so it binds large fragments too weakly. A star marks what is adsorbed. Each fragment is alone in its cell on a clean face, where a film that grows is crowded and rough. Energies are electronic, with no zero-point energy unless they say so. The slab is Al88Ti24, with its lowest 64 atoms held, in a cell of 1.87 nm² by 27.5 Å, with a dipole correction. Its k-mesh is 2×2 shifted for structures and 2×2 shifted for energies, which are extrapolated from a Gaussian smearing of 0.2 eV. Each energy had a search for lower electronic states. rev-vdW-DF2's also tested for a magnet, and the other methods have spin only where it found one. Wavenumbers are with the slab held still, so by the reduced mass the stretch of a bond to one of its atoms is too low, by up to about half where that atom is much the lighter. Reactants and products are each at their lowest found, and apart, from runs that aren't among those timed here. For a metal complex that any cycle doses, a whole silane, H2, O2, O3 and N2O, that is only among the forms in which it lands from the gas. Atoms count as bonded within 1.22 times the sum of their covalent radii plus 0.1 Å, and hollows of different stacking aren't told apart.", "search": "The learned potential PET-MAD began 18 scans and 40 guesses with the bonds half made, and refined the lowest, which it also tried at 24 other places. Another learned potential climbed from 32 copies of the lowest tops. DFT tried 5 of the lowest paths, and a lower one may exist. Moves between sites and conformers are taken to be faster than the step. One calculator jumped between all these structures, which is the likely cause of any warning on its trajectory's energy.", "known_errors": ["Against 15 barriers of small molecules on Ru, Rh, Ir and NiAl, derived from measurements (three are those of functionals that match molecular beams, one of them RPBE), the mean absolute error was 0.41 eV (46% of the mean size) in rev-vdW-DF2, 0.50 (55%) in r²SCAN+rVV10, 0.35 (39%) in optB88-vdW and 0.16 (18%) in RPBE. On average rev-vdW-DF2 put the 7 from the gas 0.56 eV (77%) too low, the 5 splittings on the surface 0.29 eV (31%) too low and the 3 recombinations 0.28 eV (22%) too high. In rev-vdW-DF2, 29 differences between them of over 0.2 eV (0.87 on average) were 58% off, and 86% had the right sign. So rev-vdW-DF2 missed our pass mark (0.2 eV and 25%, with differences under 50% off and 85% right in sign). RPBE met it. Trends between faces are barely tested. No measured case had a halogen, a precursor or a large ligand, or was on Mo or a silicide.", "In all 26 whole reactions that were checked against tabulated enthalpies (of metal halides, carbonyls and RuO₄), all four methods put the way from the gaseous precursor to the film too far uphill, by a mean 1.6 to 1.9 eV a molecule (47% to 57% of the mean size). Their spread doesn't show this error, and how it's shared among the steps is unknown.", "A random 162 steps were searched again on PET-MAD alone, about three times as hard and from another seed. In rev-vdW-DF2 its top was over 0.1 eV lower (about 14% of a typical barrier) in 24, and that much higher in 11. Only 10 of the lower ones were converged saddles that lead to the products, and those were at most 0.5 eV lower.", "As a test of the program alone, VASP made r²SCAN+rVV10 single points on the same structures for 1099 steps of smaller fragments without spin. Its barriers differed from our DFT code's by a mean 0.004 eV (0.6% of their mean size), and by at most 0.03."], "outcome": "The top is a saddle that was converged on DFT's forces, with a negative curvature along its mode. DFT relaxations from its two sides gave the structures before and after it. Those could stop at 0.05 eV/Å, so either may be a shelf and no true minimum.", "top_above_the_reactants_eV": {"r²SCAN+rVV10": 0.56, "optB88-vdW": 0.46, "RPBE": 0.38}, "reaction_energy_eV": {"rev-vdW-DF2": 0.0, "r²SCAN+rVV10": -0.05, "optB88-vdW": 0.11, "RPBE": 0.24, "range": "0.29 eV, of values near zero (0.16 eV without RPBE)", "signs": "differ"}, "rates": {"about": "By transition-state theory, at kT/h over the highest in free energy of the top and the two sides, with no tunnelling, diffusion or count of equivalent paths. Where two fragments meet, a constant is per site, and is to be multiplied by both coverages. The adsorbate's atoms vibrate harmonically on a rigid slab, with imaginary modes and those under 50 cm⁻¹ raised to that, which understates the entropy of what is loosely bound.", "°C": [200, 300, 400], "forward": {"rev-vdW-DF2_zero_point_change_to_the_top_eV": 0.01, "rev-vdW-DF2_prefactor_over_the_top_at_300_°C_per_s": "2.1e+13", "log10_rate_constant_per_s": {"rev-vdW-DF2": [8.0, 8.9, 9.6], "r²SCAN+rVV10": [7.2, 8.3, 9.1], "optB88-vdW": [8.3, 9.2, 9.9], "RPBE": [9.2, 9.9, 10.5], "range": [2.0, 1.6, 1.4], "range_without_RPBE": [1.1, 0.9, 0.8]}}, "backward": {"rev-vdW-DF2_zero_point_change_to_the_top_eV": -0.02, "rev-vdW-DF2_prefactor_over_the_top_at_300_°C_per_s": "2.9e+13", "log10_rate_constant_per_s": {"rev-vdW-DF2": [8.4, 9.3, 9.9], "r²SCAN+rVV10": [7.1, 8.3, 9.1], "optB88-vdW": [9.9, 10.6, 11.0], "RPBE": [12.2, 12.4, 12.6], "range": [5.1, 4.1, 3.5], "range_without_RPBE": [2.8, 2.3, 1.9]}}}, "in_rev-vdW-DF2": {"apart": {"Al(CH3CH(CH2)CH3)3Br*": "Br to 1 Al", "Al(CH3CH(CH2)CH3)3*": "Al to 2 Al; C to 1 Al", "Br*": "Br to 2 Al"}, "along_the_path": {"before": {"eV_against_the_top_on_the_structures_mesh": -0.28, "parting_Al1–Br2_Å": 2.66, "bonded": "Br to 1 Al"}, "top": {"eV_against_the_top_on_the_structures_mesh": 0.0, "parting_Al1–Br2_Å": 3.51, "bonded": "Br to 1 Al"}, "after": {"eV_against_the_top_on_the_structures_mesh": -0.46, "parting_Al1–Br2_Å": 5.6, "bonded": "Al to 2 Al; Br to 2 Al"}}, "at_the_top": {"bonds_to_the_slab_Å": {"Br2–Al(s)": [2.38]}, "own_bonds_Å": {"Al1–C3": 1.99, "C3–C6": 1.53, "C6–C8": 1.53, "C6–C12": 1.53, "Al1–C16": 1.98, "C16–C19": 1.55, "C19–C21": 1.53, "C19–C25": 1.53, "Al1–C29": 2.0, "C29–C32": 1.55, "C32–C34": 1.53, "C32–C38": 1.53}, "bader_charge_e": -0.9, "bader_charges_e": {"Al1": 2.2, "Br2": -0.76, "C3": -0.68, "C6": 0.09, "C8": 0.02, "C12": 0.02, "C16": -0.69, "C19": 0.08, "C21": 0.02, "C25": 0.02, "C29": -0.66, "C32": 0.08, "C34": 0.01, "C38": 0.02}, "work_function_eV": {"clean": 4.31, "with_it": 4.53}, "largest_move_of_a_slab_atom_Å": 0.16, "wavenumbers_cm-1": "28i 13i 8 22 28 31 40 47 50 57 60 68 70 81 105 125 131 168 182 191 223 231 234 249 251 262 279 292 332 349 367 376 388 401 413 425 552 590 604 631 670 717 787 801 811 892 894 898 922 928 931 932 935 940 978 992 998 1008 1048 1059 1128 1134 1138 1148 1157 1160 1179 1181 1189 1294 1295 1303 1304 1307 1309 1339 1340 1343 1358 1360 1365 1375 1387 1391 1421 1427 1430 1431 1432 1436 1440 1441 1448 1450 1451 1454 2811 2831 2840 2861 2882 2899 2905 2907 2908 2908 2912 2912 2918 2924 2961 2965 2970 2972 2974 2976 2978 2979 2986 2997 3000 3001 3005", "structure_Å": "Al1 0.00 0.00 3.83; Br2 -3.03 1.20 2.53; C3 0.56 1.90 3.97; H4 1.36 1.89 4.75; H5 1.13 2.07 3.03; C6 -0.37 3.09 4.23; H7 -1.12 3.12 3.42; C8 0.40 4.42 4.20; H9 0.93 4.55 3.24; H10 -0.27 5.28 4.34; H11 1.16 4.45 5.00; C12 -1.12 2.94 5.55; H13 -0.41 2.88 6.39; H14 -1.79 3.79 5.74; H15 -1.73 2.02 5.56; C16 -1.48 -1.04 4.65; H17 -2.29 -0.35 4.94; H18 -1.13 -1.50 5.60; C19 -2.05 -2.16 3.74; H20 -1.97 -1.85 2.68; C21 -1.27 -3.47 3.89; H22 -1.66 -4.24 3.21; H23 -1.37 -3.85 4.92; H24 -0.20 -3.34 3.69; C25 -3.54 -2.40 4.01; H26 -3.69 -2.72 5.05; H27 -3.94 -3.20 3.35; H28 -4.12 -1.49 3.83; C29 1.50 -1.03 2.99; H30 1.82 -0.50 2.07; H31 1.17 -2.05 2.69; C32 2.71 -1.15 3.94; H33 3.12 -0.14 4.09; C34 3.83 -2.01 3.33; H35 4.13 -1.63 2.34; H36 4.72 -2.04 3.98; H37 3.48 -3.05 3.19; C38 2.31 -1.71 5.31; H39 1.58 -1.06 5.83; H40 1.83 -2.70 5.20; H41 3.18 -1.82 5.97; Al(s) -3.22 1.28 0.16"}}, "notes": ["Whatever has over nine atoms other than H is in a wider cell than the rest. Each energy is taken against its own cell's clean slab."], "run_times": ["a search for a fragment's poses with the learned potential PET-MAD (153 atoms): 748 s on 16 vCPUs (AMD EPYC).", "a search for a step's saddles with the learned potential PET-MAD (153 atoms): 2,668 s on 16 vCPUs (AMD EPYC).", "rev-vdW-DF2 search for a saddle and its ends in our DFT code, with the learned potential PET-MAD choosing the steps, 2 runs (153 atoms): 1,285 to 4,247 s each on 16 vCPUs (AMD EPYC, Intel Xeon).", "rev-vdW-DF2 relaxation of a slab in our DFT code (112 atoms): 39 s on 16 vCPUs (AMD EPYC).", "rev-vdW-DF2 single point on a slab in our DFT code, with a search for lower electronic states, 3 runs (112 to 153 atoms): 21 to 287 s each on 16 vCPUs (AMD EPYC).", "r²SCAN+rVV10 single point on a slab in our DFT code, with a search for lower electronic states, 2 runs (112 to 153 atoms): 121 to 246 s each on 16 vCPUs (AMD EPYC, Intel Xeon).", "optB88-vdW single point on a slab in our DFT code, with a search for lower electronic states, 2 runs (112 to 153 atoms): 41 to 62 s each on 16 vCPUs (AMD EPYC, Intel Xeon).", "RPBE single point on a slab in our DFT code, with a search for lower electronic states, 2 runs (112 to 153 atoms): 27 to 42 s each on 16 vCPUs (AMD EPYC).", "searches for saddles and their ends with a learned potential, and not DFT (153 atoms): 15 s on one shared H100.", "rev-vdW-DF2 force constants of an adsorbate by finite differences in our DFT code, 7 runs (153 atoms): 916 to 3,742 s each on 16 vCPUs (AMD EPYC, Intel Xeon)."]}